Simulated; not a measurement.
{"formula": "NbCoPt2", "space_group": "P4/mmm", "property": "plasma frequency and Fermi velocity", "method": {"name": "r²SCAN", "program": "The DFT code and BoltzTraP2 26.3.1", "known_error": "In our tests on 28 metals, its plasma frequencies missed the measured ones by 13% in the median and were mostly too high, most of all in the magnets Fe and FeSn, at 1.7 and 2.6 times the measured."}, "notes": ["BoltzTraP2 interpolated the bands from 405 irreducible k-points. The sums over the Fermi surface are at 300 K, without spin–orbit coupling. The plasma frequency is Drude's, unscreened. All electrons are taken to have one mean free path λ, which isn't calculated. Correlations that make electrons heavier are left out.", "These are the figures of the magnetic order that is given, and can change much with that order.", "The remaining notes are on the crystal's structure and ground state.", "r²SCAN puts the magnetic metals Cr, Fe and Co too low in energy beside many of their compounds, so one that has been made can seem unstable, most of all where that element is among its competing phases.", "r²SCAN can give a metal moments that are too large, or that the real one lacks, and can choose the wrong order."], "structure": {"cell": {"a": 3.857, "c": 3.935}, "sites": [["Nb", "1a", 0, 0, 0], ["Co", "1c", 0.5, 0.5, 0], ["Pt", "2e", 0, 0.5, 0.5]], "relaxed_in": "r²SCAN", "starting_structure": "a calculated one from the Alexandria database"}, "values": {"plasma_frequency_eV": 3.85, "rms_fermi_velocity_1e5_m_per_s": 4.05, "resistivity_times_mean_free_path_1e-16_ohm_m2": 14.5, "lowest_plasma_frequency_eV": 3.81, "highest_plasma_frequency_eV": 3.86, "resistivity_times_mean_free_path_along_best_axis_1e-16_ohm_m2": 14.5, "resistivity_times_mean_free_path_along_worst_axis_1e-16_ohm_m2": 14.6}, "ground_state": {"method": "r²SCAN", "program": "dft", "energy_above_hull_meV_per_atom": 111, "magnetic_order": "antiferromagnetic"}, "notes_on_the_results": {"notes": ["The plasma frequency is 3.86 eV in the ab plane and 3.81 along c, with a root mean square of 3.85. On their own k-mesh, these sums have 0.50 states per eV and atom at the Fermi level.", "The resistivity times λ is 14.6 × 10⁻¹⁶ Ω m² in the ab plane and 14.5 along c, with a harmonic mean of 14.5."]}, "run_times": {"this_property": ["r²SCAN single point with band energies, 5 runs (8 atoms, 9×9×9 k-mesh, spin-polarised): from 14 s (bands at 405 k-points) to 36 s (bands at 320 k-points) on 16 vCPUs, summing to 1.8 min.", "BoltzTraP2, band interpolation and Boltzmann transport, 3 runs (8 atoms): from 13 s (20 bands, 66 irreducible k-points) to 15 s (18 bands, 405 irreducible k-points) on 4 vCPUs (AMD EPYC), summing to 42 s.", "Together these used 32 vCPU-minutes."]}}